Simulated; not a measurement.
{"formula": "La2RuAu", "space_group": "P2/m", "property": "plasma frequency and Fermi velocity", "method": {"name": "r²SCAN", "program": "The DFT code and BoltzTraP2 26.3.1", "known_error": "In our tests on 28 metals, its plasma frequencies missed the measured ones by 13% in the median and were mostly too high, most of all in the magnets Fe and FeSn, at 1.7 and 2.6 times the measured."}, "notes": ["BoltzTraP2 interpolated the bands from 565 irreducible k-points. The sums over the Fermi surface are at 300 K, without spin–orbit coupling. The plasma frequency is Drude's, unscreened. All electrons are taken to have one mean free path λ, which isn't calculated. Correlations that make electrons heavier are left out."], "caution": "The crystal's structure or ground state is in some doubt; see the notes after the results.", "structure": {"cell": {"a": 3.51, "b": 3.787, "c": 7.583, "beta": 98.97}, "sites": [["La", "2m", 0.4097, 0, 0.2287], ["Ru", "1b", 0, 0.5, 0], ["Au", "1f", 0, 0.5, 0.5]], "relaxed_in": "r²SCAN", "starting_structure": "a calculated one from the Alexandria database"}, "values": {"plasma_frequency_eV": 4.17, "rms_fermi_velocity_1e5_m_per_s": 5.64, "resistivity_times_mean_free_path_1e-16_ohm_m2": 16.7, "lowest_plasma_frequency_eV": 3.5, "highest_plasma_frequency_eV": 4.82, "resistivity_times_mean_free_path_along_best_axis_1e-16_ohm_m2": 12.9, "resistivity_times_mean_free_path_along_worst_axis_1e-16_ohm_m2": 22.6}, "ground_state": {"method": "r²SCAN", "program": "dft", "energy_above_hull_meV_per_atom": 62, "magnetic_order": "none"}, "notes_on_the_results": {"notes": ["The plasma frequency is 4.82 eV along b, 4.08 at 3° from c and 3.50 at 3° from the normal to the bc plane, with a root mean square of 4.17. On their own k-mesh, these sums have 0.52 states per eV and atom at the Fermi level.", "The resistivity times λ is 12.9 × 10⁻¹⁶ Ω m² along b, 17.3 normal to the ab plane and 22.6 along a, with a harmonic mean of 16.7.", "The remaining notes are on the crystal's structure and ground state.", "Another structure of this formula, one from OQMD in space group Amm2, lies 59 meV per atom below the crystal."]}, "run_times": {"this_property": ["r²SCAN single point with band energies, 2 runs (4 atoms, 480 k-points): 33 s (bands at 320 k-points) and 35 s (bands at 220 k-points) on 4 vCPUs (Intel Xeon).", "r²SCAN single point with band energies (4 atoms, 480 k-points, bands at 565 k-points): 10 s on 16 vCPUs (Intel Xeon).", "BoltzTraP2, band interpolation and Boltzmann transport, 2 runs (4 atoms, 4 bands): 4 s (220 irreducible k-points) and 5 s (565 irreducible k-points) on 4 vCPUs (AMD EPYC).", "Together these used 7.8 vCPU-minutes."]}}